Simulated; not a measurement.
{"material": "K₀.₅Na₀.₅NbO₃/Sr₀.₅Pb₀.₅SnO₃ on K₀.₅Na₀.₅NbO₃(001)", "family": "junctions of perovskite oxides", "design": {"substrate": "K0.5Na0.5NbO3", "face": "001", "first": "K0.5Na0.5NbO3", "second": "Sr0.5Pb0.5SnO3"}, "junction": "K₀.₅Na₀.₅NbO₃/Sr₀.₅Pb₀.₅SnO₃ on K₀.₅Na₀.₅NbO₃(001)", "structure": "perovskite", "substrate": "K₀.₅Na₀.₅NbO₃", "face": "(001)", "method": {"program": "dft", "version": "0.2.0 for most permittivities and relaxations of superlattices", "settings": "PAW at 520 eV. Each layer is relaxed in r²SCAN as a strained bulk crystal. Its band edges are those of a dielectric-dependent hybrid, which is PBE0 with its share of exact exchange set once to the inverse of the layer's electronic permittivity in r²SCAN. r²SCAN adds the shifts from a finer k-mesh and from spin–orbit coupling. The potentials at the atoms of an r²SCAN superlattice line up the two layers, whose middles are held while the interfaces relax, and the barriers are the mean of its two interfaces'."}, "check_against_measurements": {"summary": "The barrier for holes was compared with five measured junctions (Schafranek et al., 2011; Treske et al., 2015; Baniecki et al., 2017; Kim et al., 2019; Hoffmann et al., 2026), which are too few for a verdict. Two of the five are photoemission values that their authors think 0.3 and 0.4 eV too small, and two more junctions were left out since laboratories disagree. Its mean error was 0.58 eV in a value, more than the measured values' mean size of 0.34 eV, and 0.43 eV in a change between two junctions, which beats predicting no change (0.73 eV) only through one of the five. Two barriers calculated as 1.1 eV were measured as 0.16 and 0.30 eV, and one calculated as −0.54 eV as 0.15 eV. HSE06, which hadn't been chosen beforehand, did better on the same five, with 0.37 eV in a value and 0.16 eV in a change. The barrier for electrons did worse than predicting no change, with a mean error of 1.2 eV on six junctions, whose values were derived from valence offsets and gaps, or from tunnelling fits that their authors call underestimates (Kim et al., 2017 and 2019; Cho et al., 2021). Alloys and the gaps are unchecked.", "properties": {"barrier for holes": {"bar": "missed, with too few cases, an error in a change of 0.43 eV, against a bar of 0.35 and 0.73 for predicting no change, and an error in a value of 0.58 eV, against a bar of 0.17", "least_change_taken_as_resolved": "0.75 eV"}}, "failed": {"barrier for electrons": "an error in a change of 0.83 eV, against a bar of 0.13 and 0.27 for predicting no change"}}, "warnings": "An alloy is one small ordered cell, the interfaces are undoped, and the atoms don't vibrate. Whether a layer could be grown, or would relax its strain, separate or take another structure, is untested. Each bulk layer keeps a centre of inversion, so a ferroelectric is calculated unpolarised. The superlattice's free planes can polarise. In five junctions with a titanate, barring their moves in the plane changed the r²SCAN line-up by up to 0.05 eV. Relaxed in the DFT code's r²SCAN, eleven alloys' lattice constants lay from 0.1% below to 0.8% above the interpolated ones, so an alloy's strains can be out by that much. Two B cations in equal amounts are in rock-salt order, whose gap may be far from a random alloy's. The layers share an AO plane at one interface and a BO₂ plane at the other, and the barriers are the mean of the two. Those planes leave no charge even where the cations' valences differ, so any electron gas is left out.", "definitions": "The barrier for electrons is the second layer's conduction edge less the first's, and that for holes is the first's valence edge less the second's. Of the four methods, the last is the result, and the only one that the check against measurements speaks of. The substrate only sets the lattice in the plane. Strain is positive under tension, against a lattice that in an alloy is interpolated linearly between calculated ones.", "barriers_from_the_first_layer_into_the_second_eV": {"r²SCAN": {"electrons": 0.859, "holes": -0.557}, "HSE06": {"electrons": 0.808, "holes": -0.737}, "dielectric-dependent hybrid": {"electrons": 0.853, "holes": -0.537}, "that hybrid with spin–orbit coupling": {"electrons": 0.877, "holes": -0.542}}, "calculated_alignment": "staggered (type II)", "layers": [{"material": "K₀.₅Na₀.₅NbO₃", "is_an_ordered_model_of_an_alloy": true, "strains_along_the_cell_vectors_in_the_plane_percent": [0.0, 0.0], "principal_strains_in_the_plane_percent": [0.0, 0.0], "strain_along_the_growth_percent": 0.97, "mean_bonds_A": {"Nb–O": 1.98}, "mean_B_O_B_angles_degrees": {"in the plane": 173.0, "across the plane": 173.4}, "electronic_permittivity_r2scan": 5.57, "share_of_exact_exchange": 0.18, "orbitals_of_the_edges_r2scan": {"valence": {"O 2p": 0.995, "Nb 4d": 0.005}, "conduction": {"O 2p": 0.006, "Nb 4d": 0.994}}, "gap_eV": {"r²SCAN": 2.06, "HSE06": 2.948, "dielectric-dependent hybrid": 3.101, "that hybrid with spin–orbit coupling": 3.067}, "structure_before_relaxing_A": {"symbols": ["O", "O", "O", "O", "O", "O", "O", "O", "O", "O", "O", "O", "Nb", "Nb", "Nb", "Nb", "K", "Na", "K", "Na"], "cell": [[5.572, 0.0, 0.0], [0.0, 5.572, 0.0], [0.0, 0.0, 7.88]], "positions": [[1.2537, 1.5323, -0.197], [4.0397, 1.2537, 0.197], [1.5323, 4.3183, -0.197], [4.3183, 4.0397, 0.197], [0.2786, 0.0, 1.97], [2.5074, 2.786, 1.97], [1.2537, 1.5323, 4.137], [4.0397, 1.2537, 3.743], [1.5323, 4.3183, 4.137], [4.3183, 4.0397, 3.743], [-0.2786, 0.0, 5.91], [3.0646, 2.786, 5.91], [0.0, 0.0, 0.0], [2.786, 2.786, 0.0], [0.0, 0.0, 3.94], [2.786, 2.786, 3.94], [2.786, 0.0, 1.97], [0.0, 2.786, 1.97], [2.786, 0.0, 5.91], [0.0, 2.786, 5.91]]}, "structure_after_relaxing_A": {"symbols": ["O", "O", "O", "O", "O", "O", "O", "O", "O", "O", "O", "O", "Nb", "Nb", "Nb", "Nb", "K", "Na", "K", "Na"], "cell": [[5.572, 0.0, 0.0], [0.0, 5.572, 0.0], [0.0, 0.0, 7.956599]], "positions": [[1.310756, 1.475254, 7.843004], [4.122403, 1.33641, 0.000484], [1.449597, 4.23559, 7.956115], [4.261244, 4.096746, 0.113595], [0.06354, 0.095247, 1.98915], [2.690294, 2.723201, 1.98915], [1.310756, 1.475254, 4.091895], [4.122403, 1.33641, 3.977816], [1.449597, 4.23559, 3.978784], [4.261244, 4.096746, 3.864705], [5.50846, -0.095247, 5.96745], [2.881706, 2.848799, 5.96745], [0.0, 0.0, 0.0], [2.786, 2.786, 0.0], [0.0, 0.0, 3.9783], [2.786, 2.786, 3.9783], [2.796024, -0.009784, 1.98915], [0.016806, 2.769535, 1.98915], [2.775976, 0.009784, 5.96745], [-0.016806, 2.802465, 5.96745]]}}, {"material": "Sr₀.₅Pb₀.₅SnO₃", "is_an_ordered_model_of_an_alloy": true, "strains_along_the_cell_vectors_in_the_plane_percent": [-2.94, -2.94], "principal_strains_in_the_plane_percent": [-2.94, -2.94], "strain_along_the_growth_percent": 3.36, "mean_bonds_A": {"Sn–O": 2.047}, "mean_B_O_B_angles_degrees": {"in the plane": 154.6, "across the plane": 172.7}, "electronic_permittivity_r2scan": 4.72, "share_of_exact_exchange": 0.212, "orbitals_of_the_edges_r2scan": {"valence": {"O 2s": 0.007, "O 2p": 0.7, "Sn 5p": 0.011, "Pb 6s": 0.277}, "conduction": {"O 2s": 0.171, "O 2p": 0.206, "Sn 5s": 0.571, "Sr 5s": 0.017, "Pb 6s": 0.032}}, "gap_eV": {"r²SCAN": 2.361, "HSE06": 3.018, "dielectric-dependent hybrid": 3.416, "that hybrid with spin–orbit coupling": 3.401}, "structure_before_relaxing_A": {"symbols": ["O", "O", "O", "O", "O", "O", "O", "O", "O", "O", "O", "O", "Sn", "Sn", "Sn", "Sn", "Sr", "Pb", "Sr", "Pb"], "cell": [[5.572, 0.0, 0.0], [0.0, 5.572, 0.0], [0.0, 0.0, 8.265867]], "positions": [[1.2537, 1.5323, -0.206647], [4.0397, 1.2537, 0.206647], [1.5323, 4.3183, -0.206647], [4.3183, 4.0397, 0.206647], [0.2786, 0.0, 2.066467], [2.5074, 2.786, 2.066467], [1.5323, 1.2537, 4.33958], [4.3183, 1.5323, 3.926287], [1.2537, 4.0397, 4.33958], [4.0397, 4.3183, 3.926287], [-0.2786, 0.0, 6.1994], [3.0646, 2.786, 6.1994], [0.0, 0.0, 0.0], [2.786, 2.786, 0.0], [0.0, 0.0, 4.132933], [2.786, 2.786, 4.132933], [2.786, 0.0, 2.066467], [0.0, 2.786, 2.066467], [2.786, 0.0, 6.1994], [0.0, 2.786, 6.1994]]}, "structure_after_relaxing_A": {"symbols": ["O", "O", "O", "O", "O", "O", "O", "O", "O", "O", "O", "O", "Sn", "Sn", "Sn", "Sn", "Sr", "Pb", "Sr", "Pb"], "cell": [[5.572, 0.0, 0.0], [0.0, 5.572, 0.0], [0.0, -0.046063, 8.391661]], "positions": [[1.096926, 1.643548, 8.318017], [3.854034, 1.069315, 0.062971], [1.717966, 4.456622, 8.32869], [4.475074, 3.882389, 0.073644], [0.110208, -0.011516, 2.097915], [2.626735, 2.774484, 2.097915], [1.717966, 1.046283, 4.258801], [4.475074, 1.66658, 4.122187], [1.096926, 3.859357, 4.269474], [3.854034, 4.479654, 4.13286], [5.461792, -0.034547, 6.293746], [2.945265, 2.751453, 6.293746], [0.0, -0.0, -0.0], [2.786, 2.786, -0.0], [0.0, -0.023032, 4.195831], [2.786, 2.762968, 4.195831], [2.781685, -0.011516, 2.097915], [0.065849, 2.774484, 2.097915], [2.790315, -0.034547, 6.293746], [-0.065849, 2.751453, 6.293746]]}}], "superlattice": {"thicknesses_A": {"K₀.₅Na₀.₅NbO₃": 21.9, "Sr₀.₅Pb₀.₅SnO₃": 27.3}, "atoms_held": [1, 3, 6, 8, 11, 14, 17, 20, 23, 26, 29, 31, 34, 36, 39, 42, 45, 48, 51, 53, 56, 59, 63, 66, 70, 73, 76, 79, 82, 85, 89, 92, 95, 98, 102, 105, 108, 111, 115, 118], "structure_before_relaxing_A": {"symbols": ["O", "O", "O", "O", "O", "O", "O", "O", "O", "O", "O", "O", "O", "O", "O", "O", "O", "O", "O", "O", "O", "O", "O", "O", "O", "O", "O", "O", "O", "O", "O", "O", "O", "Nb", "Nb", "Nb", "Nb", "Nb", "Nb", "Nb", "Nb", "Nb", "Nb", "Nb", "K", "K", "K", "Na", "Na", "Na", "K", "K", "Na", "Na", "Na", "O", "O", "O", "O", "O", "O", "O", "O", "O", "O", "O", "O", "O", "O", "O", "O", "O", "O", "O", "O", "O", "O", "O", "O", "O", "O", "O", "O", "O", "O", "O", "O", "O", "O", "O", "O", "O", "O", "O", "Sn", "Sn", "Sn", "Sn", "Sn", "Sn", "Sn", "Sn", "Sn", "Sn", "Sn", "Sn", "Sn", "Sr", "Sr", "Sr", "Pb", "Pb", "Pb", "Sr", "Sr", "Sr", "Sr", "Pb", "Pb", "Pb"], "cell": [[5.572, 0.0, 0.0], [0.0, 5.572, 0.0], [0.0, -0.149705, 49.153545]], "positions": [[1.310756, 1.325549, 49.03995], [1.310756, 1.475254, 7.843004], [1.310756, 1.475254, 15.799603], [4.122403, 1.33641, 7.957083], [4.122403, 1.33641, 15.913682], [1.449597, 4.085885, 49.153061], [1.449597, 4.23559, 7.956115], [1.449597, 4.23559, 15.912714], [4.261244, 4.096746, 8.070194], [4.261244, 4.096746, 16.026793], [0.06354, 0.095247, 1.98915], [0.06354, 0.095247, 9.945749], [0.06354, 0.095247, 17.902348], [2.690294, 2.723201, 1.98915], [2.690294, 2.723201, 9.945749], [2.690294, 2.723201, 17.902348], [1.310756, 1.475254, 4.091895], [1.310756, 1.475254, 12.048494], [1.310756, 1.475254, 20.005093], [4.122403, 1.33641, 3.977816], [4.122403, 1.33641, 11.934415], [4.122403, 1.33641, 19.891014], [1.449597, 4.23559, 3.978784], [1.449597, 4.23559, 11.935383], [1.449597, 4.23559, 19.891982], [4.261244, 4.096746, 3.864705], [4.261244, 4.096746, 11.821304], [4.261244, 4.096746, 19.777903], [5.50846, 5.476753, 5.96745], [5.50846, 5.476753, 13.924049], [2.881706, 2.848799, 5.96745], [2.881706, 2.848799, 13.924049], [2.881706, 2.848799, 21.880648], [0.0, -0.0, -0.0], [0.0, -0.0, 7.956599], [0.0, -0.0, 15.913198], [2.786, 2.786, 7.956599], [2.786, 2.786, 15.913198], [0.0, -0.0, 3.9783], [0.0, -0.0, 11.934899], [0.0, -0.0, 19.891498], [2.786, 2.786, 3.9783], [2.786, 2.786, 11.934899], [2.786, 2.786, 19.891498], [2.796024, 5.562216, 1.98915], [2.796024, -0.009784, 9.945749], [2.796024, -0.009784, 17.902348], [0.016806, 2.769535, 1.98915], [0.016806, 2.769535, 9.945749], [0.016806, 2.769535, 17.902348], [2.775976, 0.009784, 5.96745], [2.775976, 0.009784, 13.924049], [5.555194, 2.802465, 5.96745], [5.555194, 2.802465, 13.924049], [5.555194, 2.802465, 21.880648], [1.096926, 1.678095, 23.904918], [1.096926, 1.632032, 32.296579], [1.096926, 1.585969, 40.68824], [3.854034, 1.057799, 24.041533], [3.854034, 1.011736, 32.433194], [3.854034, 0.965673, 40.824855], [3.854034, 1.069315, 0.062971], [1.717966, 4.491169, 23.915591], [1.717966, 4.445106, 32.307252], [1.717966, 4.399043, 40.698913], [4.475074, 3.870873, 24.052206], [4.475074, 3.82481, 32.443867], [4.475074, 3.778747, 40.835528], [4.475074, 3.882389, 0.073644], [0.110208, -0.023032, 26.076477], [0.110208, -0.069095, 34.468138], [0.110208, -0.115158, 42.859799], [2.626735, 2.762968, 26.076477], [2.626735, 2.716905, 34.468138], [2.626735, 2.670842, 42.859799], [1.717966, 1.034767, 28.237363], [1.717966, 0.988704, 36.629024], [1.717966, 0.942641, 45.020685], [4.475074, 1.655064, 28.100749], [4.475074, 1.609001, 36.49241], [4.475074, 1.562938, 44.884071], [1.096926, 3.847841, 28.248036], [1.096926, 3.801778, 36.639697], [1.096926, 3.755715, 45.031358], [3.854034, 4.468138, 28.111422], [3.854034, 4.422075, 36.503083], [3.854034, 4.376012, 44.894744], [5.461792, 0.0, 21.880647], [5.461792, -0.046063, 30.272308], [5.461792, -0.092126, 38.663969], [5.461792, -0.138189, 47.05563], [2.945265, 2.739937, 30.272308], [2.945265, 2.693874, 38.663969], [2.945265, 2.647811, 47.05563], [0.0, -0.011516, 23.978562], [0.0, -0.057579, 32.370223], [0.0, -0.103642, 40.761884], [2.786, 2.774484, 23.978562], [2.786, 2.728421, 32.370223], [2.786, 2.682358, 40.761884], [2.786, 2.786, -0.0], [0.0, -0.034548, 28.174393], [0.0, -0.080611, 36.566054], [0.0, -0.126674, 44.957715], [2.786, 2.751452, 28.174393], [2.786, 2.705389, 36.566054], [2.786, 2.659326, 44.957715], [2.781685, -0.023032, 26.076477], [2.781685, -0.069095, 34.468138], [2.781685, -0.115158, 42.859799], [0.065849, 2.762968, 26.076477], [0.065849, 2.716905, 34.468138], [0.065849, 2.670842, 42.859799], [2.790315, 0.0, 21.880647], [2.790315, -0.046063, 30.272308], [2.790315, -0.092126, 38.663969], [2.790315, -0.138189, 47.05563], [5.506151, 2.739937, 30.272308], [5.506151, 2.693874, 38.663969], [5.506151, 2.647811, 47.05563]]}, "structure_after_relaxing_A": {"symbols": ["O", "O", "O", "O", "O", "O", "O", "O", "O", "O", "O", "O", "O", "O", "O", "O", "O", "O", "O", "O", "O", "O", "O", "O", "O", "O", "O", "O", "O", "O", "O", "O", "O", "Nb", "Nb", "Nb", "Nb", "Nb", "Nb", "Nb", "Nb", "Nb", "Nb", "Nb", "K", "K", "K", "Na", "Na", "Na", "K", "K", "Na", "Na", "Na", "O", "O", "O", "O", "O", "O", "O", "O", "O", "O", "O", "O", "O", "O", "O", "O", "O", "O", "O", "O", "O", "O", "O", "O", "O", "O", "O", "O", "O", "O", "O", "O", "O", "O", "O", "O", "O", "O", "O", "Sn", "Sn", "Sn", "Sn", "Sn", "Sn", "Sn", "Sn", "Sn", "Sn", "Sn", "Sn", "Sn", "Sr", "Sr", "Sr", "Pb", "Pb", "Pb", "Sr", "Sr", "Sr", "Sr", "Pb", "Pb", "Pb"], "cell": [[5.572, 0.0, 0.0], [0.0, 5.572, 0.0], [0.0, -0.149705, 49.153545]], "positions": [[1.246233, 1.352279, 48.931769], [1.310756, 1.475254, 7.843004], [1.248023, 1.513526, 15.769095], [4.122403, 1.33641, 7.957083], [4.065132, 1.311161, 15.923315], [1.592376, 4.236085, 49.014096], [1.449597, 4.23559, 7.956115], [1.421558, 4.24274, 15.923637], [4.261244, 4.096746, 8.070194], [4.234804, 4.094435, 16.052084], [0.086009, 0.13274, 1.965649], [0.06354, 0.095247, 9.945749], [0.081437, 0.155535, 17.908984], [2.623269, 2.704099, 2.027016], [2.690294, 2.723201, 9.945749], [2.625538, 2.69438, 17.910886], [1.232422, 1.530912, 4.129312], [1.310756, 1.475254, 12.048494], [1.277817, 1.522122, 20.111767], [4.05713, 1.279104, 3.976205], [4.122403, 1.33641, 11.934415], [4.022693, 1.188522, 19.951849], [1.450947, 4.274659, 3.977465], [1.449597, 4.23559, 11.935383], [1.612577, 4.362657, 19.933763], [4.277522, 4.071591, 3.847719], [4.261244, 4.096746, 11.821304], [4.405957, 3.951891, 19.656584], [5.498926, 5.461434, 5.969327], [5.50846, 5.476753, 13.924049], [2.860044, 2.85271, 5.968749], [2.881706, 2.848799, 13.924049], [2.98742, 2.926773, 21.845753], [0.027231, -0.00574, 0.026692], [0.0, 0.0, 7.956599], [0.078483, 0.011998, 15.915499], [2.786, 2.786, 7.956599], [2.860695, 2.777547, 15.923664], [0.098664, 0.025689, 4.007899], [0.0, 0.0, 11.934899], [-0.102136, -0.062821, 19.902082], [2.892137, 2.781774, 3.94881], [2.786, 2.786, 11.934899], [2.699022, 2.783647, 19.918372], [2.844161, 5.537432, 1.976879], [2.796024, -0.009784, 9.945749], [2.800509, -0.024313, 17.884619], [0.130077, 2.794028, 2.0553], [0.016806, 2.769535, 9.945749], [0.044066, 2.724729, 17.832926], [2.798088, 0.009092, 5.979286], [2.775976, 0.009784, 13.924049], [5.648392, 2.842179, 5.992119], [5.555194, 2.802465, 13.924049], [5.441845, 2.821205, 21.988134], [1.116793, 1.641591, 23.625343], [1.096926, 1.632032, 32.296579], [1.093911, 1.586649, 40.667542], [3.853573, 1.078873, 23.960232], [3.854034, 1.011736, 32.433194], [3.852014, 0.964307, 40.809248], [4.037301, 1.150001, -0.131558], [1.682794, 4.479786, 23.977452], [1.717966, 4.445106, 32.307252], [1.713487, 4.395878, 40.7183], [4.407851, 3.920529, 24.173001], [4.475074, 3.82481, 32.443867], [4.464228, 3.787209, 40.862362], [4.46096, 3.962513, 0.128564], [0.125112, 0.152254, 26.053321], [0.110208, -0.069095, 34.468138], [0.117877, -0.002972, 42.864876], [2.596143, 2.629991, 26.053651], [2.626735, 2.716905, 34.468138], [2.625923, 2.605478, 42.863398], [1.726204, 1.021951, 28.287079], [1.717966, 0.988704, 36.629024], [1.719762, 0.945398, 45.076049], [4.485487, 1.663873, 28.126435], [4.475074, 1.609001, 36.49241], [4.488289, 1.566644, 44.951662], [1.095045, 3.844976, 28.170942], [1.096926, 3.801778, 36.639697], [1.09528, 3.745244, 44.993037], [3.865938, 4.454077, 28.0402], [3.854034, 4.422075, 36.503083], [3.856923, 4.379546, 44.836738], [5.441941, -0.226565, 21.847532], [5.454908, -0.141241, 30.261802], [5.461792, -0.092126, 38.663969], [5.464884, -0.290358, 47.061931], [2.951201, 2.786608, 30.261786], [2.945265, 2.693874, 38.663969], [2.984449, 2.757577, 47.045598], [-0.02113, -0.010181, 23.955573], [0.0, -0.057579, 32.370223], [-0.002428, -0.105008, 40.762352], [2.764111, 2.779973, 23.954423], [2.786, 2.728421, 32.370223], [2.784227, 2.67889, 40.762782], [2.815693, 2.775934, -0.012581], [0.005478, -0.029738, 28.155019], [0.0, -0.080611, 36.566054], [0.003269, -0.132129, 44.966478], [2.781098, 2.739853, 28.153648], [2.786, 2.705389, 36.566054], [2.795126, 2.661511, 44.958953], [2.792351, -0.031903, 26.039712], [2.781685, -0.069095, 34.468138], [2.774908, -0.113416, 42.850229], [0.044845, 2.710968, 26.0547], [0.065849, 2.716905, 34.468138], [0.063411, 2.611394, 42.867481], [2.674858, 0.059361, 21.967938], [2.805121, -0.05633, 30.27184], [2.790315, -0.092126, 38.663969], [2.798996, -0.144769, 47.060625], [5.509173, 2.793127, 30.254761], [5.506151, 2.693874, 38.663969], [5.528556, 2.701869, 47.049513]]}}, "run_times": ["r²SCAN relaxation of a strained layer in the DFT code, 4 runs (20 atoms): 43 to 120 s each on 16 vCPUs (Intel Xeon).", "r²SCAN bands and permittivity of a strained layer in the DFT code, 2 runs (20 atoms): 48 to 58 s each on 16 vCPUs (AMD EPYC).", "r²SCAN, HSE06, dielectric-dependent hybrid and spin–orbit levels of a strained layer in the DFT code, 2 runs (20 atoms): 105 to 171 s each on 16 vCPUs (AMD EPYC, Intel Xeon).", "r²SCAN relaxation of the superlattice (120 atoms): 631 s on 16 vCPUs (Intel Xeon)."]}